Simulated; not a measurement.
{"formula": "CaAl2Cl8", "space_group": "I4_1/acd", "property": "infrared spectrum", "method": {"name": "r²SCAN+rVV10, from the harmonic vibrations at Γ and the Born charges, with the response to a field in r²SCAN", "program": "dft", "known_error": "In our tests of r²SCAN on 200 measured infrared and Raman lines of 41 crystals, half of the frequencies were within 1.6% and nine in ten within 7%, soft ones worst, but no intensity was compared with a measurement."}, "notes": ["By symmetry, the optical modes are 7A1g + 8B1g + 9B2g + 17Eg, seen in Raman spectra alone; 8A2u + 16Eu, seen in infrared spectra alone; and 8A1u + 8A2g + 7B1u + 8B2u, seen in neither.", "Only a few kinds of bond are examined in naming a mode's motion, so it may also stretch others.", "The lines are at their harmonic, transverse frequencies. Stability away from Γ wasn't calculated. Intensities are areas, averaged over directions and for a mole of the formula as it's written. A relative one has the largest as 100, and is null where symmetry forbids the line. Brackets give the direction of the field that is absorbed. Only the main shares of the kinetic energy are given.", "The remaining notes are on the crystal's structure and ground state.", "A real form can lie above another if it is made at high pressure or temperature. DFT can also misrank two forms, as r²SCAN puts rutile above anatase, and hcp Co above bcc.", "The gap of a halide in r²SCAN+rVV10 is typically 25 to 35% too narrow, by our tests."], "caution": "Some of these results are doubtful; see the notes after them.", "structure": {"origin_choice": 2, "cell": {"a": 11.279, "c": 19.433}, "sites": [["Ca", "8a", 0, 0.25, 0.375], ["Al", "16e", 0.0248, 0, 0.25], ["Cl", "32g", 0.0866, 0.0288, 0.8386], ["Cl", "32g", 0.0913, 0.1228, 0.0066]], "relaxed_in": "r²SCAN+rVV10", "starting_structure": "a calculated one from the Materials Project"}, "values": {"infrared_active_lines": 24, "strongest_line_cm-1": 488, "its_intensity_km_per_mol": 484, "total_intensity_km_per_mol": 2260, "highest_polar_longitudinal_frequency_cm-1": 544, "lines": [{"frequency_cm-1": 15, "symmetry": "Eu (⊥ c)", "relative_intensity": 0, "raman_active": false, "kinetic_energy": "Cl 92%"}, {"frequency_cm-1": 23, "symmetry": "B2g", "relative_intensity": null, "raman_active": true, "kinetic_energy": "Cl 68%, Ca 20%", "motion": "shifts AlCl₄ groups"}, {"frequency_cm-1": 26, "symmetry": "Eg", "relative_intensity": null, "raman_active": true, "kinetic_energy": "Cl 92%", "motion": "turns AlCl₄ groups"}, {"frequency_cm-1": 33, "symmetry": "B2u", "relative_intensity": null, "raman_active": false, "kinetic_energy": "Cl 98%", "motion": "turns AlCl₄ groups"}, {"frequency_cm-1": 34, "symmetry": "Eg", "relative_intensity": null, "raman_active": true, "kinetic_energy": "Cl 87%", "motion": "turns AlCl₄ groups"}, {"frequency_cm-1": 36, "symmetry": "A2g", "relative_intensity": null, "raman_active": false, "kinetic_energy": "Cl 98%", "motion": "turns AlCl₄ groups"}, {"frequency_cm-1": 41, "symmetry": "Eu (⊥ c)", "relative_intensity": 0, "raman_active": false, "kinetic_energy": "Cl 91%", "motion": "turns AlCl₄ groups"}, {"frequency_cm-1": 41, "symmetry": "A2u (∥ c)", "relative_intensity": 8, "raman_active": false, "kinetic_energy": "Cl 50%, Ca 34%, Al 16%"}, {"frequency_cm-1": 47, "symmetry": "Eg", "relative_intensity": null, "raman_active": true, "kinetic_energy": "Cl 81%", "motion": "shifts AlCl₄ groups"}, {"frequency_cm-1": 47, "symmetry": "B1u", "relative_intensity": null, "raman_active": false, "kinetic_energy": "Cl 83%, Al 17%", "motion": "shifts AlCl₄ groups"}, {"frequency_cm-1": 51, "symmetry": "Eu (⊥ c)", "relative_intensity": 0, "raman_active": false, "kinetic_energy": "Cl 92%", "motion": "turns AlCl₄ groups"}, {"frequency_cm-1": 54, "symmetry": "Eg", "relative_intensity": null, "raman_active": true, "kinetic_energy": "Cl 89%"}, {"frequency_cm-1": 58, "symmetry": "B1g", "relative_intensity": null, "raman_active": true, "kinetic_energy": "Cl 82%, Al 18%", "motion": "shifts AlCl₄ groups"}, {"frequency_cm-1": 60, "symmetry": "Eu (⊥ c)", "relative_intensity": 7, "raman_active": false, "kinetic_energy": "Cl 75%, Ca 15%"}, {"frequency_cm-1": 61, "symmetry": "A1g", "relative_intensity": null, "raman_active": true, "kinetic_energy": "Cl 87%", "motion": "shifts AlCl₄ groups"}, {"frequency_cm-1": 64, "symmetry": "A1u", "relative_intensity": null, "raman_active": false, "kinetic_energy": "Cl 88%", "motion": "shifts AlCl₄ groups"}, {"frequency_cm-1": 64, "symmetry": "B2g", "relative_intensity": null, "raman_active": true, "kinetic_energy": "Cl 82%, Ca 15%", "motion": "turns AlCl₄ groups"}, {"frequency_cm-1": 68, "symmetry": "B2g", "relative_intensity": null, "raman_active": true, "kinetic_energy": "Cl 61%, Ca 22%, Al 17%", "motion": "shifts AlCl₄ groups"}, {"frequency_cm-1": 69, "symmetry": "Eg", "relative_intensity": null, "raman_active": true, "kinetic_energy": "Cl 82%", "motion": "shifts AlCl₄ groups"}, {"frequency_cm-1": 71, "symmetry": "A2u (∥ c)", "relative_intensity": 3, "raman_active": false, "kinetic_energy": "Cl 92%", "motion": "turns AlCl₄ groups"}, {"frequency_cm-1": 74, "symmetry": "A2g", "relative_intensity": null, "raman_active": false, "kinetic_energy": "Cl 79%, Al 21%", "motion": "shifts AlCl₄ groups"}, {"frequency_cm-1": 79, "symmetry": "Eg", "relative_intensity": null, "raman_active": true, "kinetic_energy": "Cl 79%, Ca 16%"}, {"frequency_cm-1": 84, "symmetry": "B2u", "relative_intensity": null, "raman_active": false, "kinetic_energy": "Cl 77%, Al 23%", "motion": "shifts AlCl₄ groups"}, {"frequency_cm-1": 85, "symmetry": "B1g", "relative_intensity": null, "raman_active": true, "kinetic_energy": "Cl 95%", "motion": "turns AlCl₄ groups"}, {"frequency_cm-1": 85, "symmetry": "Eu (⊥ c)", "relative_intensity": 0, "raman_active": false, "kinetic_energy": "Cl 85%"}, {"frequency_cm-1": 87, "symmetry": "B1u", "relative_intensity": null, "raman_active": false, "kinetic_energy": "Cl 94%", "motion": "turns AlCl₄ groups"}, {"frequency_cm-1": 89, "symmetry": "A1u", "relative_intensity": null, "raman_active": false, "kinetic_energy": "Cl 81%", "motion": "turns AlCl₄ groups"}, {"frequency_cm-1": 96, "symmetry": "A1g", "relative_intensity": null, "raman_active": true, "kinetic_energy": "Cl 96%", "motion": "turns AlCl₄ groups"}, {"frequency_cm-1": 98, "symmetry": "A2g", "relative_intensity": null, "raman_active": false, "kinetic_energy": "Cl 93%", "motion": "turns AlCl₄ groups"}, {"frequency_cm-1": 99, "symmetry": "A2u (∥ c)", "relative_intensity": 9, "raman_active": false, "kinetic_energy": "Cl 84%", "motion": "turns AlCl₄ groups"}, {"frequency_cm-1": 100, "symmetry": "B2u", "relative_intensity": null, "raman_active": false, "kinetic_energy": "Cl 91%"}, {"frequency_cm-1": 101, "symmetry": "B2g", "relative_intensity": null, "raman_active": true, "kinetic_energy": "Cl 88%", "motion": "turns AlCl₄ groups"}, {"frequency_cm-1": 106, "symmetry": "Eg", "relative_intensity": null, "raman_active": true, "kinetic_energy": "Cl 92%", "motion": "bends AlCl₄ groups"}, {"frequency_cm-1": 107, "symmetry": "A1u", "relative_intensity": null, "raman_active": false, "kinetic_energy": "Ca 73%, Cl 26%"}, {"frequency_cm-1": 108, "symmetry": "B1u", "relative_intensity": null, "raman_active": false, "kinetic_energy": "Cl 97%", "motion": "bends AlCl₄ groups"}, {"frequency_cm-1": 110, "symmetry": "Eu (⊥ c)", "relative_intensity": 0, "raman_active": false, "kinetic_energy": "Cl 94%", "motion": "bends AlCl₄ groups"}, {"frequency_cm-1": 112, "symmetry": "B1g", "relative_intensity": null, "raman_active": true, "kinetic_energy": "Ca 73%, Cl 27%"}, {"frequency_cm-1": 120, "symmetry": "A1g", "relative_intensity": null, "raman_active": true, "kinetic_energy": "Cl 93%", "motion": "bends AlCl₄ groups"}, {"frequency_cm-1": 127, "symmetry": "A1u", "relative_intensity": null, "raman_active": false, "kinetic_energy": "Cl 90%", "motion": "bends AlCl₄ groups"}, {"frequency_cm-1": 127, "symmetry": "Eg", "relative_intensity": null, "raman_active": true, "kinetic_energy": "Cl 73%, Ca 26%", "motion": "bends AlCl₄ groups"}, {"frequency_cm-1": 130, "symmetry": "Eu (⊥ c)", "relative_intensity": 1, "raman_active": false, "kinetic_energy": "Cl 68%, Ca 30%", "motion": "bends AlCl₄ groups"}, {"frequency_cm-1": 130, "symmetry": "B1g", "relative_intensity": null, "raman_active": true, "kinetic_energy": "Cl 85%", "motion": "bends AlCl₄ groups"}, {"frequency_cm-1": 134, "symmetry": "B2u", "relative_intensity": null, "raman_active": false, "kinetic_energy": "Cl 90%"}, {"frequency_cm-1": 134, "symmetry": "A2u (∥ c)", "relative_intensity": 24, "raman_active": false, "kinetic_energy": "Cl 63%, Ca 33%"}, {"frequency_cm-1": 137, "symmetry": "A2g", "relative_intensity": null, "raman_active": false, "kinetic_energy": "Cl 89%", "motion": "shifts AlCl₄ groups"}, {"frequency_cm-1": 146, "symmetry": "B2g", "relative_intensity": null, "raman_active": true, "kinetic_energy": "Cl 63%, Ca 31%"}, {"frequency_cm-1": 150, "symmetry": "Eu (⊥ c)", "relative_intensity": 0, "raman_active": false, "kinetic_energy": "Cl 73%, Al 16%", "motion": "bends AlCl₄ groups"}, {"frequency_cm-1": 158, "symmetry": "Eg", "relative_intensity": null, "raman_active": true, "kinetic_energy": "Cl 70%, Al 19%", "motion": "bends AlCl₄ groups"}, {"frequency_cm-1": 164, "symmetry": "Eu (⊥ c)", "relative_intensity": 4, "raman_active": false, "kinetic_energy": "Cl 76%, Al 17%", "motion": "bends AlCl₄ groups"}, {"frequency_cm-1": 167, "symmetry": "Eg", "relative_intensity": null, "raman_active": true, "kinetic_energy": "Cl 77%, Al 16%", "motion": "bends AlCl₄ groups"}, {"frequency_cm-1": 167, "symmetry": "A2g", "relative_intensity": null, "raman_active": false, "kinetic_energy": "Cl 84%, Al 16%", "motion": "bends AlCl₄ groups"}, {"frequency_cm-1": 168, "symmetry": "B1g", "relative_intensity": null, "raman_active": true, "kinetic_energy": "Cl 89%", "motion": "bends AlCl₄ groups"}, {"frequency_cm-1": 172, "symmetry": "B2u", "relative_intensity": null, "raman_active": false, "kinetic_energy": "Cl 86%", "motion": "bends AlCl₄ groups"}, {"frequency_cm-1": 172, "symmetry": "B1u", "relative_intensity": null, "raman_active": false, "kinetic_energy": "Cl 93%", "motion": "bends AlCl₄ groups"}, {"frequency_cm-1": 172, "symmetry": "A1g", "relative_intensity": null, "raman_active": true, "kinetic_energy": "Cl 87%", "motion": "bends AlCl₄ groups"}, {"frequency_cm-1": 175, "symmetry": "A1u", "relative_intensity": null, "raman_active": false, "kinetic_energy": "Cl 90%", "motion": "bends AlCl₄ groups"}, {"frequency_cm-1": 182, "symmetry": "A2u (∥ c)", "relative_intensity": 0, "raman_active": false, "kinetic_energy": "Cl 85%", "motion": "bends AlCl₄ groups"}, {"frequency_cm-1": 186, "symmetry": "B2g", "relative_intensity": null, "raman_active": true, "kinetic_energy": "Cl 85%", "motion": "bends AlCl₄ groups"}, {"frequency_cm-1": 194, "symmetry": "B1g", "relative_intensity": null, "raman_active": true, "kinetic_energy": "Cl 84%", "motion": "bends AlCl₄ groups"}, {"frequency_cm-1": 199, "symmetry": "B1u", "relative_intensity": null, "raman_active": false, "kinetic_energy": "Cl 97%", "motion": "bends AlCl₄ groups"}, {"frequency_cm-1": 200, "symmetry": "A1u", "relative_intensity": null, "raman_active": false, "kinetic_energy": "Cl 89%", "motion": "bends AlCl₄ groups"}, {"frequency_cm-1": 203, "symmetry": "Eu (⊥ c)", "relative_intensity": 0, "raman_active": false, "kinetic_energy": "Cl 70%, Al 18%", "motion": "bends AlCl₄ groups"}, {"frequency_cm-1": 205, "symmetry": "A1g", "relative_intensity": null, "raman_active": true, "kinetic_energy": "Cl 99%", "motion": "bends AlCl₄ groups"}, {"frequency_cm-1": 207, "symmetry": "Eg", "relative_intensity": null, "raman_active": true, "kinetic_energy": "Cl 69%, Al 17%", "motion": "bends AlCl₄ groups"}, {"frequency_cm-1": 208, "symmetry": "A2u (∥ c)", "relative_intensity": 6, "raman_active": false, "kinetic_energy": "Cl 83%, Al 16%", "motion": "bends AlCl₄ groups"}, {"frequency_cm-1": 220, "symmetry": "B2g", "relative_intensity": null, "raman_active": true, "kinetic_energy": "Cl 84%", "motion": "bends AlCl₄ groups"}, {"frequency_cm-1": 220, "symmetry": "A2g", "relative_intensity": null, "raman_active": false, "kinetic_energy": "Cl 91%", "motion": "bends AlCl₄ groups"}, {"frequency_cm-1": 225, "symmetry": "Eu (⊥ c)", "relative_intensity": 73, "raman_active": false, "kinetic_energy": "Cl 53%, Ca 46%"}, {"frequency_cm-1": 226, "symmetry": "B2u", "relative_intensity": null, "raman_active": false, "kinetic_energy": "Cl 92%", "motion": "bends AlCl₄ groups"}, {"frequency_cm-1": 228, "symmetry": "Eg", "relative_intensity": null, "raman_active": true, "kinetic_energy": "Cl 56%, Ca 41%"}, {"frequency_cm-1": 240, "symmetry": "Eg", "relative_intensity": null, "raman_active": true, "kinetic_energy": "Cl 51%, Ca 49%"}, {"frequency_cm-1": 243, "symmetry": "Eu (⊥ c)", "relative_intensity": 0, "raman_active": false, "kinetic_energy": "Cl 51%, Ca 48%"}, {"frequency_cm-1": 351, "symmetry": "B1u", "relative_intensity": null, "raman_active": false, "kinetic_energy": "Cl 100%", "motion": "stretches Al–Cl symmetrically"}, {"frequency_cm-1": 352, "symmetry": "A1u", "relative_intensity": null, "raman_active": false, "kinetic_energy": "Cl 100%", "motion": "stretches Al–Cl symmetrically"}, {"frequency_cm-1": 353, "symmetry": "B1g", "relative_intensity": null, "raman_active": true, "kinetic_energy": "Cl 100%", "motion": "stretches Al–Cl symmetrically"}, {"frequency_cm-1": 353, "symmetry": "Eu (⊥ c)", "relative_intensity": 0, "raman_active": false, "kinetic_energy": "Cl 100%", "motion": "stretches Al–Cl symmetrically"}, {"frequency_cm-1": 355, "symmetry": "Eg", "relative_intensity": null, "raman_active": true, "kinetic_energy": "Cl 100%", "motion": "stretches Al–Cl symmetrically"}, {"frequency_cm-1": 356, "symmetry": "A1g", "relative_intensity": null, "raman_active": true, "kinetic_energy": "Cl 100%", "motion": "stretches Al–Cl symmetrically"}, {"frequency_cm-1": 472, "symmetry": "A2u (∥ c)", "relative_intensity": 95, "raman_active": false, "kinetic_energy": "Al 63%, Cl 37%", "motion": "stretches Al–Cl antisymmetrically"}, {"frequency_cm-1": 476, "symmetry": "A2g", "relative_intensity": null, "raman_active": false, "kinetic_energy": "Al 64%, Cl 36%", "motion": "stretches Al–Cl antisymmetrically"}, {"frequency_cm-1": 478, "symmetry": "Eu (⊥ c)", "relative_intensity": 26, "raman_active": false, "kinetic_energy": "Al 63%, Cl 37%", "motion": "stretches Al–Cl antisymmetrically"}, {"frequency_cm-1": 481, "symmetry": "Eg", "relative_intensity": null, "raman_active": true, "kinetic_energy": "Al 63%, Cl 36%", "motion": "stretches Al–Cl antisymmetrically"}, {"frequency_cm-1": 482, "symmetry": "A1g", "relative_intensity": null, "raman_active": true, "kinetic_energy": "Al 62%, Cl 38%", "motion": "stretches Al–Cl antisymmetrically"}, {"frequency_cm-1": 483, "symmetry": "B2g", "relative_intensity": null, "raman_active": true, "kinetic_energy": "Al 63%, Cl 37%", "motion": "stretches Al–Cl antisymmetrically"}, {"frequency_cm-1": 485, "symmetry": "B1u", "relative_intensity": null, "raman_active": false, "kinetic_energy": "Al 64%, Cl 36%", "motion": "stretches Al–Cl antisymmetrically"}, {"frequency_cm-1": 488, "symmetry": "Eu (⊥ c)", "relative_intensity": 100, "raman_active": false, "kinetic_energy": "Al 63%, Cl 36%", "motion": "stretches Al–Cl antisymmetrically"}, {"frequency_cm-1": 492, "symmetry": "B1g", "relative_intensity": null, "raman_active": true, "kinetic_energy": "Al 62%, Cl 37%", "motion": "stretches Al–Cl antisymmetrically"}, {"frequency_cm-1": 493, "symmetry": "B2u", "relative_intensity": null, "raman_active": false, "kinetic_energy": "Al 64%, Cl 36%", "motion": "stretches Al–Cl antisymmetrically"}, {"frequency_cm-1": 499, "symmetry": "A1u", "relative_intensity": null, "raman_active": false, "kinetic_energy": "Al 64%, Cl 36%", "motion": "stretches Al–Cl antisymmetrically"}, {"frequency_cm-1": 506, "symmetry": "Eg", "relative_intensity": null, "raman_active": true, "kinetic_energy": "Al 64%, Cl 36%", "motion": "stretches Al–Cl antisymmetrically"}, {"frequency_cm-1": 520, "symmetry": "Eu (⊥ c)", "relative_intensity": 99, "raman_active": false, "kinetic_energy": "Al 68%, Cl 31%", "motion": "stretches Al–Cl antisymmetrically"}, {"frequency_cm-1": 527, "symmetry": "A2u (∥ c)", "relative_intensity": 11, "raman_active": false, "kinetic_energy": "Al 69%, Cl 31%", "motion": "stretches Al–Cl antisymmetrically"}, {"frequency_cm-1": 531, "symmetry": "Eg", "relative_intensity": null, "raman_active": true, "kinetic_energy": "Al 67%, Cl 32%", "motion": "stretches Al–Cl antisymmetrically"}, {"frequency_cm-1": 539, "symmetry": "B2u", "relative_intensity": null, "raman_active": false, "kinetic_energy": "Al 70%, Cl 30%", "motion": "stretches Al–Cl antisymmetrically"}, {"frequency_cm-1": 543, "symmetry": "B2g", "relative_intensity": null, "raman_active": true, "kinetic_energy": "Al 68%, Cl 31%", "motion": "stretches Al–Cl antisymmetrically"}, {"frequency_cm-1": 556, "symmetry": "A2g", "relative_intensity": null, "raman_active": false, "kinetic_energy": "Al 70%, Cl 30%", "motion": "stretches Al–Cl antisymmetrically"}]}, "ground_state": {"method": "r²SCAN+rVV10", "program": "dft", "energy_above_hull_meV_per_atom": 9, "magnetic_order": "none"}, "notes_on_the_results": {"notes": ["The second strongest line, at 520 cm⁻¹, is 99% as strong as the strongest, so a small error could make them change places.", "The Born charges, as means over directions and each element's atoms, are 2.30 for Ca, 2.38 for Al and −0.88 for Cl. A line's dipole needn't follow from the mean Born charges, since their principal values run from 2.04 to 2.94 for Al and from −1.41 to −0.43 for Cl.", "The polar mode at 15 cm⁻¹ is so soft that a small error in the forces would move it far.", "The lowest vibration at Γ, at 15 cm⁻¹, is too near zero to tell whether the crystal would distort.", "The remaining notes are on the crystal's structure and ground state.", "Another structure of this formula, one built by analogy with a form of SrAl₂Cl₈, in space group P2/c, lies 7 meV per atom below the crystal."]}, "run_times": {"this_property": ["r²SCAN+rVV10 finite-difference Γ-point phonons with their ground state (44 atoms, 2×2×2 k-mesh): 4.2 min on 16 vCPUs (Intel Xeon).", "r²SCAN DFPT permittivity and Born charges with their ground state (44 atoms, 2×2×2 k-mesh, further k-points of its own for the field's response): 37 s on 16 vCPUs (AMD EPYC).", "Together these used 77 vCPU-minutes."]}}